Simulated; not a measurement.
{"formula": "In4Se3", "space_group": "Pnnm", "property": "relaxed structure and ground state", "method": {"name": "LAK", "program": "VASP 6.6.1", "in_general": "The crystal is relaxed with density functional theory in VASP, a plane-wave PAW code, using LAK, a meta-GGA functional, with spin. DFT starts from a learned potential's guess (PET-MAD or PET-OMat) where that lies near the starting structure, and from the starting structure too where the guess goes far. A few collinear magnetic orders are tried wherever a moment survives, and the relaxation keeps the starting symmetry unless such an order lowers it. All this is at 0 K, for perfectly ordered crystals, without zero-point energy, spin–orbit coupling, a Hubbard U or long-range dispersion forces. VASP gives the energies, forces and stresses, and our own optimiser moves the atoms and the cell, with the stress corrected for the finite cutoff."}, "values": {"volume_Å3_per_atom": 31.82, "density_g_per_cm3": 5.19, "formation_energy_eV_per_atom": -0.643, "band_gap_eV": 0.92, "least_direct_gap_eV": 0.92, "magnetic_order": "none"}, "structure": {"cell": {"a": 12.858, "b": 16.637, "c": 4.164}, "sites": [["In", "4g", 0.0337, 0.1948, 0], ["In", "4g", 0.1179, 0.4249, 0], ["In", "4g", 0.146, 0.0468, 0], ["In", "4g", 0.157, 0.7125, 0], ["Se", "4g", 0.346, 0.4458, 0], ["Se", "4g", 0.3462, 0.1073, 0], ["Se", "4g", 0.353, 0.7724, 0]], "relaxed_in": "LAK", "starting_structure": "a calculated one from the Materials Project", "before_relaxation": {"space_group": "Pnnm", "cell": {"a": 12.485, "b": 15.579, "c": 4.115}, "sites": [["In", "4g", 0.0263, 0.188, 0], ["In", "4g", 0.1069, 0.4247, 0], ["In", "4g", 0.1439, 0.0361, 0], ["In", "4g", 0.1603, 0.7108, 0], ["Se", "4g", 0.343, 0.4293, 0], ["Se", "4g", 0.3472, 0.0988, 0], ["Se", "4g", 0.3599, 0.7705, 0]]}}, "notes_on_the_results": {"notes": ["Relaxed In₄Se₃: space group Pnnm, 28 atoms in the primitive cell, 31.82 Å³ per atom, 5.19 g/cm³", "Neighbours: In1 has 2 Se at 2.85 Å and 2 In at 2.85 and 2.90 Å [2 more Se at 3.95 Å]. In2 has 3 Se (1 at 2.95 and 2 at 3.30 Å) [InSe₃ trigonal pyramid; 2 more Se at 3.71 Å]. In3 and In4 have 3 Se at 2.68 to 2.76 Å and 1 In at 2.85 to 2.90 Å [InSe₃, with angles of 100, 101, 102 and 105°]. Se1 has 3 In (2 at 2.68 and 1 at 2.95 Å). Se2 has 3 In (2 at 2.72 and 1 at 2.76 Å). Se3 has 5 In (1 at 2.71, 2 at 2.85 and 2 at 3.30 Å).", "Formation energy: −0.643 eV per atom, from tetragonal In (space group I4/mmm) and trigonal Se (space group P3_121).", "Magnetism: no moments survive from a start with parallel spins.", "Band gap (LAK): 0.92 eV, direct, at Γ."]}, "run_times": {"this_calculation": ["VASP, LAK single point (28 atoms, 8 k-points, spin-polarised, light settings): 54 min on 4 vCPUs (AMD EPYC).", "The learned potential PET-OMat, finite-difference Hessian to precondition DFT's relaxation, 2 runs (28 atoms): 14 to 15 s each on 4 vCPUs (AMD EPYC).", "VASP, LAK relaxation, 2 runs (28 atoms): 2.1 h (12 k-points, 14 steps) and 2.8 h (24 k-points, 15 steps) on 16 vCPUs (AMD EPYC).", "VASP, LAK single point with band energies (28 atoms, 24 k-points, bands at 74 k-points): 70 min on 16 vCPUs (AMD EPYC).", "Together these used 102 vCPU-hours."]}}